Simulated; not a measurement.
{"formula": "CuNiRhF6", "space_group": "P4_2nm", "property": "phonon spectrum", "method": {"name": "harmonic phonons by finite displacements in r²SCAN+U", "program": "Our DFT code for the forces and phonopy 4.13 for the dynamical matrices, with our own scripts for the force constants, their interpolation and the sums", "known_error": "In our tests of r²SCAN, 11 of 136 crystals with a measured structure had an imaginary mode, and in 7 crystals whose lowest mode was at 20i to 73i cm⁻¹, VASP's lay within 9 cm⁻¹ of it. Those tests had phonopy's usual interpolation, and not this one, which hasn't been tested against measurement. It's least sure for the softest sound waves, which it can make too stiff or too soft, above all in layers, chains or molecules."}, "notes": ["The force constants are from frozen waves at 6 distinct wavevectors, on a superlattice that is at least 9 Å across.", "The zone's boundary is listed only where a wave doubles the cell.", "The forces are those of its calculated ferrimagnetic order at 0 K.", "A negative frequency is an imaginary one.", "The remaining notes are on the crystal's structure and ground state.", "r²SCAN+U can choose the wrong magnetic order, or give one to a crystal that really has none."], "caution": "Some of these results are doubtful; see the notes after them.", "values": {"has_imaginary_modes": true, "most_imaginary_frequency_cm-1": -174, "most_imaginary_at": "Γ", "highest_frequency_cm-1": 526, "optical_frequencies_at_gamma_cm-1": [-174, 52, 63, 63, 75, 75, 119, 149, 149, 149, 158, 158, 172, 172, 180, 185, 189, 203, 212, 212, 222, 223, 224, 224, 228, 228, 229, 240, 249, 249, 273, 276, 276, 306, 306, 320, 323, 342, 342, 343, 372, 377, 394, 452, 452, 453, 455, 455, 457, 498, 504], "frequencies_at_zone_boundary_cm-1": {"A": [-119, 56, 56, 82, 82, 87, 91, 91, 119, 119, 137, 140, 144, 147, 150, 153, 154, 157, 161, 161, 177, 177, 191, 193, 193, 198, 212, 212, 225, 252, 252, 255, 276, 276, 285, 285, 312, 312, 328, 332, 345, 345, 345, 351, 386, 406, 447, 453, 455, 455, 458, 458, 474, 491], "X": [-77, -77, 50, 50, 93, 93, 109, 109, 118, 118, 132, 132, 138, 138, 154, 154, 164, 164, 184, 184, 195, 195, 211, 211, 218, 218, 221, 221, 229, 229, 252, 252, 259, 259, 275, 275, 294, 294, 329, 329, 346, 346, 381, 381, 397, 397, 403, 403, 452, 452, 468, 468, 526, 526], "R": [-77, -77, 76, 76, 83, 83, 105, 105, 117, 117, 126, 126, 146, 146, 159, 159, 166, 166, 175, 175, 189, 189, 205, 205, 215, 215, 224, 224, 242, 242, 248, 248, 257, 257, 279, 279, 285, 285, 333, 333, 355, 355, 380, 380, 389, 389, 403, 403, 454, 454, 468, 468, 526, 526], "M": [-60, -60, 64, 64, 76, 76, 107, 107, 115, 115, 122, 122, 128, 128, 144, 144, 155, 155, 166, 166, 186, 186, 191, 191, 195, 195, 230, 230, 231, 231, 263, 263, 276, 276, 289, 289, 305, 305, 332, 332, 343, 343, 360, 360, 381, 381, 451, 451, 455, 455, 458, 458, 484, 484], "Z": [-28, -28, 36, 36, 57, 57, 87, 87, 115, 115, 133, 133, 135, 135, 164, 164, 186, 186, 189, 189, 197, 197, 202, 202, 216, 216, 225, 225, 226, 226, 247, 247, 250, 250, 273, 273, 309, 309, 317, 317, 344, 344, 359, 359, 397, 397, 452, 452, 455, 455, 455, 455, 500, 500]}, "dispersion_cm-1": {"(ζ, 0, 0)": {"ζ = 0": [-174, 0, 0, 0, 52, 63, 63, 75, 75, 119, 149, 149, 149, 158, 158, 172, 172, 180, 185, 189, 203, 212, 212, 222, 223, 224, 224, 228, 228, 229, 240, 249, 249, 273, 276, 276, 306, 306, 320, 323, 342, 342, 343, 372, 377, 394, 452, 452, 453, 455, 455, 457, 498, 504], "ζ = 1/4*": [-138, -6, 55, 71, 79, 81, 85, 89, 91, 116, 122, 130, 141, 157, 164, 164, 176, 185, 193, 195, 199, 203, 204, 209, 212, 215, 223, 225, 230, 239, 241, 251, 254, 260, 265, 294, 299, 306, 315, 328, 345, 346, 360, 384, 384, 402, 418, 420, 440, 444, 470, 474, 515, 515], "ζ = 1/2": [-77, -77, 50, 50, 93, 93, 109, 109, 118, 118, 132, 132, 138, 138, 154, 154, 164, 164, 184, 184, 195, 195, 211, 211, 218, 218, 221, 221, 229, 229, 252, 252, 259, 259, 275, 275, 294, 294, 329, 329, 346, 346, 381, 381, 397, 397, 403, 403, 452, 452, 468, 468, 526, 526]}, "(ζ, ζ, 0)": {"ζ = 0": [-174, 0, 0, 0, 52, 63, 63, 75, 75, 119, 149, 149, 149, 158, 158, 172, 172, 180, 185, 189, 203, 212, 212, 222, 223, 224, 224, 228, 228, 229, 240, 249, 249, 273, 276, 276, 306, 306, 320, 323, 342, 342, 343, 372, 377, 394, 452, 452, 453, 455, 455, 457, 498, 504], "ζ = 1/4*": [-114, 28, 43, 71, 82, 88, 94, 107, 115, 118, 126, 129, 134, 153, 163, 164, 165, 174, 187, 189, 190, 194, 195, 202, 209, 209, 220, 231, 232, 238, 252, 255, 263, 263, 269, 287, 294, 305, 316, 329, 346, 351, 356, 381, 386, 396, 401, 439, 452, 456, 460, 469, 493, 524], "ζ = 1/2": [-60, -60, 64, 64, 76, 76, 107, 107, 115, 115, 122, 122, 128, 128, 144, 144, 155, 155, 166, 166, 186, 186, 191, 191, 195, 195, 230, 230, 231, 231, 263, 263, 276, 276, 289, 289, 305, 305, 332, 332, 343, 343, 360, 360, 381, 381, 451, 451, 455, 455, 458, 458, 484, 484]}, "(0, 0, ζ)": {"ζ = 0": [-174, 0, 0, 0, 52, 63, 63, 75, 75, 119, 149, 149, 149, 158, 158, 172, 172, 180, 185, 189, 203, 212, 212, 222, 223, 224, 224, 228, 228, 229, 240, 249, 249, 273, 276, 276, 306, 306, 320, 323, 342, 342, 343, 372, 377, 394, 452, 452, 453, 455, 455, 457, 498, 504], "ζ = 1/4*": [-137, -17, -17, 43, 43, 50, 64, 99, 99, 109, 143, 143, 151, 161, 161, 165, 173, 179, 179, 189, 201, 208, 208, 222, 222, 223, 227, 227, 228, 233, 235, 250, 250, 251, 274, 274, 308, 308, 318, 320, 343, 343, 349, 367, 387, 396, 452, 452, 454, 455, 455, 456, 498, 502], "ζ = 1/2": [-28, -28, 36, 36, 57, 57, 87, 87, 115, 115, 133, 133, 135, 135, 164, 164, 186, 186, 189, 189, 197, 197, 202, 202, 216, 216, 225, 225, 226, 226, 247, 247, 250, 250, 273, 273, 309, 309, 317, 317, 344, 344, 359, 359, 397, 397, 452, 452, 455, 455, 455, 455, 500, 500]}}, "density_of_states": {"bin_width_cm-1": 40, "percent_of_modes": [1, 5, 9, 11, 13, 13, 10, 6, 8, 6, 4, 8, 3, 1], "percent_imaginary": 2.7}, "mean_frequency_cm-1": null, "zero_point_energy_meV_per_atom": null, "vibrational_entropy_J_per_K_mol_atoms": null, "isochoric_heat_capacity_J_per_K_mol_atoms": null}, "structure": {"cell": {"a": 4.704, "c": 9.607}, "sites": [["Cu", "2a", 0, 0, 0], ["Ni", "2a", 0, 0, 0.3334], ["Rh", "2a", 0, 0, 0.667], ["F", "4c", 0.1939, 0.1939, 0.5005], ["F", "4c", 0.197, 0.197, 0.1717], ["F", "4c", 0.2007, 0.2007, 0.8299]], "relaxed_in": "r²SCAN+U (U = 2.4 eV on Ni)", "starting_structure": "a calculated one from the Alexandria database"}, "ground_state": {"method": "r²SCAN+U", "program": "our DFT code", "energy_above_hull_meV_per_atom": 100, "magnetic_order": "ferrimagnetic"}, "notes_on_the_results": {"notes": ["For the interpolation, each force constant is shared among its pair's periodic images, with weights that fall as the seventh power of their distance, and the shares are then adjusted to meet Born and Huang's conditions of rotational invariance and zero stress. That leaves the modes at the superlattice's own wavevectors as they were calculated.", "With so small a gap the electrons are smeared by 0.15 eV, as a metal's are, which can put some of them across it.", "The band gap in r²SCAN+U is too small for Born charges, so the LO–TO splitting is left out near Γ, and the top of each band of modes may be too low. So may the highest frequency, and any gap between the bands may be too wide or not be real.", "There are imaginary modes at 6 of the 6 wavevectors that were calculated. The lowest calculated mode is 174i cm⁻¹ at Γ. It has 99% of its kinetic energy on F, and moves the atoms mostly along c. F moves furthest. So the crystal would distort at 0 K, unless zero-point motion prevents it. Heat can make such a structure stable, which harmonic phonons can't show.", "The sums over the modes don't count as values, since they need every mode to be real. With every imaginary mode, which is 2.7% of all, taken as a real one of the same size, the sums over the zone give a mean frequency of 246 cm⁻¹, a zero-point energy of 45.7 meV per atom, and at 298 K an entropy of 26.5 and a heat capacity of 21.8 J/(K·mol of atoms).", "The dispersion's lines are in the reciprocal axes of the conventional cell, and run from Γ up to the wave that doubles the primitive cell. A point with * is interpolated, which is least sure for the lowest branches, and can make a real mode imaginary, or an imaginary one real. On a superlattice under 10 Å across, a low mode with * can be off by half or more, as one was in our test of HfVGe. Without the LO–TO splitting, its longitudinal modes may be too low at ζ = 0, and any interpolated point is less sure.", "The remaining notes are on the crystal's structure and ground state.", "The crystal has moments on Cu, which has no U, and in our tests on such compounds so narrow a gap in r²SCAN+U was typically a seventh of HSE06's."]}, "run_times": {"this_property": ["Our DFT code, r²SCAN+U single point, 74 runs (spin-polarised): from 30 s (18 atoms, 256 k-points) to 3.3 min (36 atoms, 128 k-points) on 16 vCPUs (AMD EPYC), summing to 2.8 h.", "phonopy, phonon spectrum and thermal properties from given force constants (18 atoms): 2 s on 4 vCPUs (AMD EPYC).", "phonopy, phonon spectrum and thermal properties from given force constants (18 atoms): 4 s on 1 vCPU (Intel Xeon).", "phonopy, phonon density of states from given force constants (18 atoms): 1 s on 1 vCPU (Intel Xeon).", "phonopy, phonon dispersion from given force constants (18 atoms): 1 s on 1 vCPU (Intel Xeon).", "Together these used 45 vCPU-hours."]}}